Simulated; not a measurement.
{"formula": "Pt12In3Sn", "space_group": "P4/mmm", "property": "plasma frequency and Fermi velocity", "method": {"name": "r²SCAN", "program": "The DFT code and BoltzTraP2 26.3.1", "known_error": "In our tests on 28 metals, its plasma frequencies missed the measured ones by 13% in the median and were mostly too high, most of all in the magnets Fe and FeSn, at 1.7 and 2.6 times the measured."}, "notes": ["BoltzTraP2 interpolated the bands from 540 irreducible k-points. The sums over the Fermi surface are at 300 K, without spin–orbit coupling. The plasma frequency is Drude's, unscreened. All electrons are taken to have one mean free path λ, which isn't calculated. Correlations that make electrons heavier are left out."], "caution": "The crystal's structure or ground state is in some doubt; see the notes after the results.", "values": {"plasma_frequency_eV": 3.52, "rms_fermi_velocity_1e5_m_per_s": 3.23, "resistivity_times_mean_free_path_1e-16_ohm_m2": 14.1, "lowest_plasma_frequency_eV": 3.11, "highest_plasma_frequency_eV": 3.7, "resistivity_times_mean_free_path_along_best_axis_1e-16_ohm_m2": 12.8, "resistivity_times_mean_free_path_along_worst_axis_1e-16_ohm_m2": 17.5}, "structure": {"cell": {"a": 4.013, "c": 16.091}, "sites": [["Pt", "1a", 0, 0, 0], ["Pt", "1b", 0, 0, 0.5], ["Pt", "2g", 0, 0, 0.2503], ["Pt", "4i", 0, 0.5, 0.1247], ["Pt", "4i", 0, 0.5, 0.375], ["In", "1c", 0.5, 0.5, 0], ["In", "2h", 0.5, 0.5, 0.2487], ["Sn", "1d", 0.5, 0.5, 0.5]], "relaxed_in": "r²SCAN", "starting_structure": "a calculated one from the Alexandria database"}, "ground_state": {"method": "r²SCAN", "program": "dft", "energy_above_hull_meV_per_atom": 2, "magnetic_order": "none"}, "notes_on_the_results": {"notes": ["The plasma frequency is 3.70 eV in the ab plane and 3.11 along c, with a root mean square of 3.52. On their own k-mesh, these sums have 0.73 states per eV and atom at the Fermi level.", "The resistivity times λ is 12.8 × 10⁻¹⁶ Ω m² in the ab plane and 17.5 along c, with a harmonic mean of 14.1.", "The remaining notes are on the crystal's structure and ground state.", "Spin–orbit coupling takes the ground state's density of states at the Fermi level from 0.69 to 0.53 per eV per atom. So large a change may come from a sharp peak, and is then unreliable."]}, "run_times": {"this_property": ["r²SCAN single point with band energies, 7 runs (16 atoms, 196 k-points): from 8 s (bands at 40 k-points) to 59 s (bands at 320 k-points) on 16 vCPUs, summing to 3.5 min.", "BoltzTraP2, band interpolation and Boltzmann transport, 4 runs (16 atoms, 13 bands): from 3 s (40 irreducible k-points) to 7 s (207 irreducible k-points) on 4 vCPUs (Intel Xeon), summing to 18 s.", "Together these used 57 vCPU-minutes."]}}